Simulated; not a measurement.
{"material": "Pm-3m ZrIr₃(100) on Cmcm V₂B₃(010)", "family": "joints between two conductors", "design": {"substrate": "V2B3", "film": "ZrIr3", "fit": 1}, "method": "One abrupt interface between two stoichiometric slabs in vacuum, at 0 K, with the film strained to the substrate. Indices are on the axes of each space group's standard setting. Each crystal was relaxed beforehand in r²SCAN+rVV10 in VASP. The learned potential PET-MAD ranked its faces and endings, and with D3 chose the arrangement, and but for magnetic metals and some other magnets set the film's thinning and inner displacements and each slab's far face, which DFT holds as they are. r²SCAN+rVV10 in our DFT code (PAW, 480 eV, dipole correction) relaxed up to 6 Å on each side of the interface, and the same atoms of each slab alone, for up to three pairs of endings. The values are those of the pair with the highest work of separation less the cost of its two cuts, which is the potential's less what the bare slabs gain in DFT.", "check_against_measurements": {"summary": "The works were compared with published values for 30 pairs. The 6 pairs of solid elements, whose values rest on estimated surface energies, were 0.27 J/m² off (root mean square), but the 24 of a metal on a carbide, nitride or boride, mostly measured as liquid drops and then raised by 28% (the median by which the solid metals' calculated surface energies exceed their liquids' measured surface tensions), were 1.3 J/m² too high on average, and their differences hardly beat predicting none (1.15 against 1.26 J/m²). The work functions of 41 faces, nearly all of elements, were 0.31 eV off, and 0.11 eV too low on average. Works between other compounds, and the distance, are unchecked. About a fifth of the library was added after this comparison: most of its magnets, ordered alloys and semimetals, every crystal of over 24 atoms, and those with Pr, Nd or a noble gas.", "properties": {"work of separation": {"bar": "missed, with an error in a change of 1.18 J/m², against a bar of 0.45 and 1.44 for predicting no change", "least_change_taken_as_resolved": "1.45 J/m²"}, "contact potential": {"bar": "missed, with an error in a change of 0.41 eV, against a bar of 0.30 and 0.82 for predicting no change", "least_change_taken_as_resolved": "0.45 eV"}}}, "warnings": ["Nothing tests how far the two crystals would react in time, or whether this interface could be grown. Other faces, endings or oxygen contents can give very different values."], "substrate": {"formula": "V2B3", "space_group": "Cmcm", "lattice_lengths_A": [3.02, 18.328, 2.968], "face": "(010)", "cells_in_the_ending": 1, "outer_planes_before_relaxing": "V, B at 0.7 Å, B at 1.6 Å, V at 2.5 Å", "on_the_relaxed_bare_face": "each element's outermost atom lies at a depth of 0.0 Å for V and 0.6 Å for B", "bare_work_function_eV": 4.15}, "film": {"formula": "ZrIr3", "space_group": "Pm-3m", "lattice_lengths_A": [3.943, 3.943, 3.943], "face": "(100)", "cells_in_the_ending": 1, "outer_planes_before_relaxing": "Ir₂, ZrIr at 2.0 Å", "on_the_relaxed_bare_face": "each element's outermost atom lies at a depth of 0.0 Å for Ir and 2.0 Å for Zr", "note": "The lattice lengths are the unstrained crystal's, and the bare levels the strained film's.", "bare_work_function_eV": 5.13}, "fit": "5 cells of ZrIr₃(100) on 8 of V₂B₃(010), with [02-1] along [101], in 71.7 Å² and 220 atoms; the film is strained by −3.1% and −4.8% in the plane and +3.3% along its normal", "values": {"work_of_separation_J_per_m2": 5.54, "shortest_distance_across_A": 2.31, "contact_potential_eV": 0.97}, "standard_errors": {}, "definitions": {"work_of_separation_J_per_m2": "The energy to part the interface into two relaxed slabs, with the film still strained.", "shortest_distance_across_A": "The shortest distance between an atom of the substrate and one of the film.", "contact_potential_eV": "The film's work function less the substrate's, on the bare faces that join."}, "search": ["the learned potential PET-MAD, with D3's dispersion, relaxed 32 placings of 2 pairs of endings, and has a work of separation of 6.01 J/m² for this one", "V₂B₃ ends, before relaxing and in one cell of its face, in V, B at 0.7 Å, B at 1.6 Å, V at 2.5 Å", "ZrIr₃ ends, before relaxing and in one cell of its face, in Ir₂, ZrIr at 2.0 Å"], "other_endings": ["in the same DFT with ZrIr₃ ending in ZrIr, Ir₂ at 2.0 Å, which ranks 0.97 J/m² behind: contact potential +0.53 eV and work of separation 4.55 J/m², with a bare work function of 4.69 eV for ZrIr₃ and Ir–V nearest across (its joined cell's furthest atom, of Ir, moved 0.41 Å)"], "bonding": "shortest distance across 2.31 Å (Ir–B, the film's atom first); contacts within 1.17 times their covalent radii and 0.7 Å of both atoms' shortest: Ir–B 2.8 per nm² at 2.31–2.32 Å, Ir–V 33.5 per nm² at 2.37–2.99 Å", "structure": {"cell_A": [[5.936, 6.04, 0.0], [-5.936, 6.04, 0.0], [0.0, 0.0, 43.2]], "symbols": "V B B V B B V B B V V B B V B B V B B V V B B V B B V B B V V B B V B B V B B V V B B V B B V B B V V B B V B B V B B V V B B V B B V B B V V B B V B B V B B V V B B V B B V B B V V B B V B B V B B V V B B V B B V B B V V B B V B B V B B V V B B V B B V B B V V B B V B B V B B V V B B V B B V B B V V B B V B B V B B V Zr Ir Ir Ir Zr Ir Ir Ir Zr Ir Ir Ir Zr Ir Ir Ir Zr Ir Ir Ir Zr Ir Ir Ir Zr Ir Ir Ir Zr Ir Ir Ir Zr Ir Ir Ir Zr Ir Ir Ir Zr Ir Ir Ir Zr Ir Ir Ir Zr Ir Ir Ir Zr Ir Ir Ir Zr Ir Ir Ir", "substrate_atoms": 160, "positions_from_the_learned_potential_A": [[-2.22, 4.53, 7.18], [-0.74, 3.01, 7.69], [-2.23, 6.04, 8.66], [-0.74, 4.53, 9.57], [-2.23, 6.04, 10.39], [-0.74, 3.02, 11.25], [-2.23, 4.53, 12.11], [-0.74, 6.04, 12.98], [-2.23, 6.04, 13.92], [-0.74, 4.53, 14.58], [-2.23, 6.04, 16.22], [-0.74, 4.53, 16.89], [-2.23, 4.53, 17.83], [-0.74, 6.04, 18.69], [-2.23, 4.53, 19.54], [-0.74, 4.53, 20.39], [-2.23, 3.02, 21.25], [-0.74, 4.55, 22.12], [-2.22, 4.53, 22.99], [-0.75, 3.07, 23.72], [-2.22, 7.55, 7.18], [-0.74, 6.04, 7.69], [-2.23, 9.06, 8.66], [-0.74, 7.55, 9.57], [-2.23, 9.06, 10.39], [-0.74, 6.04, 11.25], [-2.23, 7.55, 12.11], [-0.74, 9.06, 12.98], [-2.23, 9.06, 13.92], [-0.74, 7.55, 14.58], [-2.23, 9.06, 16.22], [-0.74, 7.55, 16.89], [-2.23, 7.55, 17.83], [-0.74, 9.06, 18.69], [-2.23, 7.55, 19.54], [-0.74, 7.55, 20.4], [-2.22, 6.04, 21.25], [-0.75, 7.56, 22.14], [-2.22, 7.55, 23.09], [-0.68, 6.05, 23.73], [0.74, 1.51, 7.18], [-3.71, 6.04, 7.69], [0.74, 3.02, 8.66], [-3.71, 7.55, 9.57], [0.74, 3.02, 10.39], [-3.71, 6.04, 11.25], [0.74, 1.51, 12.11], [2.23, 3.02, 12.98], [0.74, 3.02, 13.92], [-3.71, 7.55, 14.58], [0.74, 3.02, 16.22], [-3.71, 7.55, 16.89], [0.74, 1.51, 17.83], [2.23, 3.02, 18.69], [0.74, 1.51, 19.54], [-3.71, 7.55, 20.4], [-5.19, 6.04, 21.24], [-3.7, 7.54, 22.14], [0.74, 1.51, 22.99], [-3.7, 5.99, 23.72], [0.74, 4.53, 7.18], [2.23, 3.01, 7.69], [0.74, 6.04, 8.66], [2.23, 4.53, 9.57], [0.74, 6.04, 10.39], [2.23, 3.02, 11.25], [0.74, 4.53, 12.11], [2.23, 6.04, 12.98], [0.74, 6.04, 13.92], [2.23, 4.53, 14.58], [0.74, 6.04, 16.22], [2.23, 4.53, 16.89], [0.74, 4.53, 17.83], [2.23, 6.04, 18.69], [0.74, 4.53, 19.54], [2.23, 4.53, 20.39], [0.74, 3.02, 21.24], [2.22, 4.51, 22.12], [0.74, 4.53, 22.98], [2.18, 3.01, 23.72], [0.74, 7.55, 7.18], [2.23, 6.04, 7.69], [0.74, 9.06, 8.66], [2.23, 7.55, 9.57], [0.74, 9.06, 10.39], [2.23, 6.04, 11.25], [0.74, 7.55, 12.11], [2.23, 9.06, 12.98], [0.74, 9.06, 13.92], [2.23, 7.55, 14.58], [0.74, 9.06, 16.22], [2.23, 7.55, 16.89], [0.74, 7.55, 17.83], [2.23, 9.06, 18.69], [0.74, 7.55, 19.54], [2.23, 7.55, 20.4], [0.75, 6.04, 21.25], [2.24, 7.53, 22.14], [0.74, 7.55, 22.99], [2.24, 6.0, 23.73], [0.74, 10.57, 7.18], [2.23, 9.06, 7.69], [-5.19, 6.04, 8.66], [-3.71, 4.53, 9.57], [-5.19, 6.04, 10.39], [2.23, 9.06, 11.25], [0.74, 10.57, 12.11], [-3.71, 6.04, 12.98], [-5.19, 6.04, 13.92], [-3.71, 4.53, 14.58], [-5.19, 6.04, 16.22], [-3.71, 4.53, 16.89], [0.74, 10.57, 17.83], [-3.71, 6.04, 18.69], [0.74, 10.57, 19.54], [-3.71, 4.53, 20.39], [0.74, 9.06, 21.24], [-3.71, 4.51, 22.11], [0.74, 10.57, 22.97], [2.18, 9.05, 23.71], [3.71, 4.53, 7.18], [-0.74, 9.06, 7.69], [3.71, 6.04, 8.66], [-0.74, 10.57, 9.57], [3.71, 6.04, 10.39], [-0.74, 9.06, 11.25], [3.71, 4.53, 12.11], [5.19, 6.04, 12.98], [3.71, 6.04, 13.92], [-0.74, 10.57, 14.58], [3.71, 6.04, 16.22], [-0.74, 10.57, 16.89], [3.71, 4.53, 17.83], [5.19, 6.04, 18.69], [3.71, 4.53, 19.54], [-0.74, 10.57, 20.39], [-2.23, 9.06, 21.25], [-0.74, 10.59, 22.11], [3.71, 4.53, 22.99], [-0.75, 9.11, 23.71], [3.71, 7.55, 7.18], [5.2, 6.04, 7.69], [-2.23, 3.02, 8.66], [-0.74, 1.51, 9.57], [-2.23, 3.02, 10.39], [5.19, 6.04, 11.25], [3.71, 7.55, 12.11], [-0.74, 3.02, 12.98], [-2.23, 3.02, 13.92], [-0.74, 1.51, 14.58], [-2.23, 3.02, 16.22], [-0.74, 1.51, 16.89], [3.71, 7.55, 17.83], [-0.74, 3.02, 18.69], [3.71, 7.55, 19.54], [-0.75, 1.51, 20.4], [3.71, 6.04, 21.25], [-0.75, 1.53, 22.14], [3.71, 7.55, 23.09], [5.25, 6.05, 23.71], [3.1, 5.74, 36.02], [-1.64, 9.36, 35.91], [4.88, 5.13, 33.94], [2.51, 3.92, 33.94], [3.1, 5.74, 31.89], [-1.65, 9.36, 31.92], [4.88, 5.13, 29.88], [2.51, 3.93, 29.87], [3.1, 5.79, 27.87], [-1.64, 9.35, 27.84], [4.87, 5.13, 25.87], [2.55, 3.99, 25.85], [0.73, 10.57, 36.02], [1.92, 8.15, 35.91], [-3.43, 3.93, 33.94], [0.14, 8.76, 33.94], [0.73, 10.57, 31.89], [1.91, 8.15, 31.92], [-3.42, 3.93, 29.88], [0.14, 8.75, 29.88], [0.73, 10.57, 27.88], [1.92, 8.16, 27.84], [-3.4, 3.93, 25.87], [0.14, 8.73, 25.88], [1.92, 2.11, 36.02], [-2.83, 5.74, 35.91], [-2.24, 7.55, 33.94], [-4.61, 6.34, 33.94], [1.91, 2.11, 31.89], [-2.83, 5.74, 31.92], [-2.24, 7.55, 29.89], [-4.62, 6.35, 29.88], [1.97, 2.11, 27.87], [-2.84, 5.75, 27.84], [-2.23, 7.55, 25.35], [-4.61, 6.37, 25.87], [-0.46, 6.95, 36.02], [0.73, 4.53, 35.91], [1.32, 6.34, 33.94], [-1.05, 5.13, 33.94], [-0.46, 6.95, 31.89], [0.73, 4.53, 31.92], [1.32, 6.34, 29.87], [-1.05, 5.13, 29.87], [-0.51, 6.94, 27.87], [0.73, 4.53, 27.8], [1.27, 6.38, 25.85], [-1.09, 5.07, 25.84], [-1.65, 3.32, 36.02], [-0.46, 0.9, 35.91], [0.14, 2.72, 33.94], [3.7, 7.55, 33.94], [-1.65, 3.32, 31.89], [-0.46, 0.91, 31.92], [0.14, 2.72, 29.87], [3.7, 7.55, 29.89], [-1.64, 3.27, 27.87], [-0.47, 0.9, 27.84], [0.2, 2.68, 25.85], [3.7, 7.55, 25.36]], "relaxed_positions_A": [[-2.22, 4.53, 7.18], [-0.74, 3.01, 7.69], [-2.23, 6.04, 8.66], [-0.74, 4.53, 9.57], [-2.23, 6.04, 10.39], [-0.74, 3.02, 11.25], [-2.23, 4.53, 12.11], [-0.74, 6.04, 12.98], [-2.23, 6.04, 13.92], [-0.74, 4.53, 14.58], [-2.23, 6.04, 16.22], [-0.74, 4.53, 16.89], [-2.23, 4.53, 17.83], [-0.74, 6.04, 18.69], [-2.23, 4.53, 19.55], [-0.74, 4.53, 20.41], [-2.23, 3.02, 21.28], [-0.75, 4.55, 22.14], [-2.23, 4.52, 23.03], [-0.76, 3.06, 23.76], [-2.22, 7.55, 7.18], [-0.74, 6.04, 7.69], [-2.23, 9.06, 8.66], [-0.74, 7.55, 9.57], [-2.23, 9.06, 10.39], [-0.74, 6.04, 11.25], [-2.23, 7.55, 12.11], [-0.74, 9.06, 12.98], [-2.23, 9.06, 13.92], [-0.74, 7.55, 14.58], [-2.23, 9.06, 16.22], [-0.74, 7.55, 16.89], [-2.23, 7.55, 17.83], [-0.74, 9.06, 18.69], [-2.23, 7.55, 19.55], [-0.74, 7.55, 20.42], [-2.23, 6.04, 21.28], [-0.75, 7.56, 22.17], [-2.23, 7.55, 23.11], [-0.7, 6.05, 23.76], [0.74, 1.51, 7.18], [-3.71, 6.04, 7.69], [0.74, 3.02, 8.66], [-3.71, 7.55, 9.57], [0.74, 3.02, 10.39], [-3.71, 6.04, 11.25], [0.74, 1.51, 12.11], [2.23, 3.02, 12.98], [0.74, 3.02, 13.92], [-3.71, 7.55, 14.58], [0.74, 3.02, 16.22], [-3.71, 7.55, 16.89], [0.74, 1.51, 17.83], [2.23, 3.02, 18.69], [0.74, 1.51, 19.55], [-3.71, 7.55, 20.42], [-5.19, 6.04, 21.27], [-3.7, 7.54, 22.17], [0.74, 1.51, 23.04], [-3.7, 6.0, 23.75], [0.74, 4.53, 7.18], [2.23, 3.01, 7.69], [0.74, 6.04, 8.66], [2.23, 4.53, 9.57], [0.74, 6.04, 10.39], [2.23, 3.02, 11.25], [0.74, 4.53, 12.11], [2.23, 6.04, 12.98], [0.74, 6.04, 13.92], [2.23, 4.53, 14.58], [0.74, 6.04, 16.22], [2.23, 4.53, 16.89], [0.74, 4.53, 17.83], [2.23, 6.04, 18.69], [0.74, 4.53, 19.55], [2.23, 4.53, 20.41], [0.74, 3.02, 21.28], [2.23, 4.51, 22.14], [0.74, 4.53, 23.01], [2.18, 3.01, 23.76], [0.74, 7.55, 7.18], [2.23, 6.04, 7.69], [0.74, 9.06, 8.66], [2.23, 7.55, 9.57], [0.74, 9.06, 10.39], [2.23, 6.04, 11.25], [0.74, 7.55, 12.11], [2.23, 9.06, 12.98], [0.74, 9.06, 13.92], [2.23, 7.55, 14.58], [0.74, 9.06, 16.22], [2.23, 7.55, 16.89], [0.74, 7.55, 17.83], [2.23, 9.06, 18.69], [0.74, 7.55, 19.55], [2.23, 7.55, 20.42], [0.74, 6.04, 21.28], [2.23, 7.54, 22.16], [0.74, 7.55, 23.04], [2.24, 6.0, 23.76], [0.74, 10.57, 7.18], [2.23, 9.06, 7.69], [-5.19, 6.04, 8.66], [-3.71, 4.53, 9.57], [-5.19, 6.04, 10.39], [2.23, 9.06, 11.25], [0.74, 10.57, 12.11], [-3.71, 6.04, 12.98], [-5.19, 6.04, 13.92], [-3.71, 4.53, 14.58], [-5.19, 6.04, 16.22], [-3.71, 4.53, 16.89], [0.74, 10.57, 17.83], [-3.71, 6.04, 18.69], [0.74, 10.57, 19.55], [-3.71, 4.53, 20.41], [0.74, 9.06, 21.27], [-3.71, 4.51, 22.14], [0.74, 10.57, 23.02], [2.19, 9.05, 23.75], [3.71, 4.53, 7.18], [-0.74, 9.06, 7.69], [3.71, 6.04, 8.66], [-0.74, 10.57, 9.57], [3.71, 6.04, 10.39], [-0.74, 9.06, 11.25], [3.71, 4.53, 12.11], [5.19, 6.04, 12.98], [3.71, 6.04, 13.92], [-0.74, 10.57, 14.58], [3.71, 6.04, 16.22], [-0.74, 10.57, 16.89], [3.71, 4.53, 17.83], [5.19, 6.04, 18.69], [3.71, 4.53, 19.55], [-0.74, 10.57, 20.41], [-2.22, 9.06, 21.28], [-0.74, 10.59, 22.14], [3.71, 4.54, 23.03], [-0.76, 9.1, 23.75], [3.71, 7.55, 7.18], [5.2, 6.04, 7.69], [-2.23, 3.02, 8.66], [-0.74, 1.51, 9.57], [-2.23, 3.02, 10.39], [5.19, 6.04, 11.25], [3.71, 7.55, 12.11], [-0.74, 3.02, 12.98], [-2.23, 3.02, 13.92], [-0.74, 1.51, 14.58], [-2.23, 3.02, 16.22], [-0.74, 1.51, 16.89], [3.71, 7.55, 17.83], [-0.74, 3.02, 18.69], [3.71, 7.55, 19.55], [-0.74, 1.51, 20.42], [3.71, 6.04, 21.28], [-0.75, 1.52, 22.16], [3.71, 7.55, 23.11], [5.23, 6.06, 23.75], [3.11, 5.74, 36.12], [-1.64, 9.36, 36.01], [4.89, 5.13, 34.04], [2.52, 3.92, 34.04], [3.11, 5.74, 31.99], [-1.64, 9.36, 32.02], [4.88, 5.13, 29.96], [2.51, 3.94, 29.95], [3.1, 5.78, 27.93], [-1.64, 9.34, 27.89], [4.89, 5.1, 25.91], [2.56, 4.02, 25.87], [0.74, 10.57, 36.12], [1.92, 8.15, 36.01], [-3.42, 3.92, 34.04], [0.14, 8.75, 34.04], [0.73, 10.57, 31.99], [1.92, 8.15, 32.02], [-3.42, 3.93, 29.96], [0.15, 8.75, 29.96], [0.73, 10.57, 27.93], [1.94, 8.15, 27.89], [-3.42, 3.96, 25.91], [0.16, 8.75, 25.92], [1.92, 2.11, 36.12], [-2.82, 5.73, 36.01], [-2.23, 7.55, 34.04], [-4.61, 6.34, 34.04], [1.92, 2.11, 31.99], [-2.83, 5.74, 32.02], [-2.23, 7.55, 29.97], [-4.62, 6.35, 29.96], [1.96, 2.11, 27.94], [-2.83, 5.76, 27.89], [-2.23, 7.55, 25.43], [-4.63, 6.35, 25.92], [-0.45, 6.94, 36.12], [0.74, 4.53, 36.01], [1.33, 6.34, 34.04], [-1.04, 5.13, 34.04], [-0.45, 6.95, 31.99], [0.73, 4.53, 32.02], [1.32, 6.34, 29.95], [-1.04, 5.12, 29.95], [-0.49, 6.94, 27.93], [0.73, 4.53, 27.83], [1.23, 6.38, 25.88], [-1.09, 5.04, 25.87], [-1.64, 3.32, 36.12], [-0.45, 0.9, 36.01], [0.14, 2.72, 34.04], [3.71, 7.55, 34.04], [-1.64, 3.32, 31.99], [-0.45, 0.9, 32.02], [0.15, 2.72, 29.95], [3.7, 7.55, 29.97], [-1.64, 3.28, 27.93], [-0.48, 0.9, 27.89], [0.24, 2.67, 25.88], [3.7, 7.55, 25.43]], "largest_force_eV_per_A": 0.024}, "run_times": ["structure search with the learned potential PET-MAD and D3 (220 atoms): 240 s on 16 vCPUs (AMD EPYC).", "r²SCAN+rVV10 relaxation of a slab in our DFT code, 5 runs (60 to 220 atoms): 45 to 1,033 s each on 16 vCPUs (AMD EPYC, Intel Xeon).", "r²SCAN+rVV10 single point of a slab in our DFT code, 2 runs (220 atoms): 280 to 331 s each on 60 vCPUs (AMD EPYC, Intel Xeon).", "r²SCAN+rVV10 single point of a slab in our DFT code, 3 runs (60 to 160 atoms): 39 to 81 s each on 16 vCPUs (Intel Xeon)."]}